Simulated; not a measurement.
{"formula": "Hf2Ta2Al3", "space_group": "P6/mmm", "property": "surface energy and work function", "of": {"face": "(1 0 -1 1)", "terminations": ["2 Al, with Ta at 0.81 Å beneath it as cut", "Ta, with Hf at 0.33 Å beneath it as cut"]}, "method": {"name": "r²SCAN on a slab", "program": "dft", "known_error": "In our r²SCAN tests, work functions were 0.2 eV too low on average and up to 0.7 (37 faces of 16 crystals), and five elements' mean surface energies within 21% of measurement; compounds' are untested."}, "notes": ["The surface stress is rough: in our test on one face of a metal, it went from 0.8 to 1.9 N/m with the mesh and the thickness.", "The cut breaks 16.6 Hf–Al (3.04 Å), 16.6 Hf–Ta (3.26 Å), 11.1 Ta–Al (2.95 Å), 5.5 Al–Al (2.60 Å), 2.8 Hf–Hf (3.00 Å) and 2.8 Ta–Ta (2.51 Å) bonds per nm², for the two new faces together.", "The slab's two sides differ, so its energy and stress are their means, and any pair of numbers is in the order of the terminations.", "The slab is bare and stoichiometric. A learned potential (PET-OMat) chose its cut and starting positions, from which r²SCAN relaxed it, with its middle held. A reconstruction may have been missed, and no other thickness was tried.", "The values leave out spin–orbit coupling."], "structure": {"cell": {"a": 5.205, "c": 5.289}, "sites": [["Hf", "2c", "1/3", "2/3", 0], ["Ta", "2e", 0, 0, 0.2377], ["Al", "3g", 0.5, 0, 0.5]], "relaxed_in": "r²SCAN", "starting_structure": "a calculated one, made by putting other elements into a structure from the Materials Project or the Crystallography Open Database and relaxing it with the learned potential PET-OMat", "slab": {"atoms": 28, "thickness_A": 13.7, "surface_cell": {"a": 5.2, "b": 7.42, "gamma": 69.5}}}, "values": {"mean_surface_energy_J_per_m2": 2.44, "work_function_eV": [4.33, 3.67], "mean_tensile_surface_stress_averaged_over_directions_N_per_m": 2.4, "outer_atoms_move_out_from_slab_middle_A": [{"Al": -0.05}, {"Ta": -0.21}]}, "ground_state": {"method": "r²SCAN", "program": "dft", "energy_above_hull_meV_per_atom": 0, "magnetic_order": "none"}, "notes_on_the_results": {"notes": ["Another cut of this face gives 2.42 J/m²."]}, "run_times": {"this_property": ["The learned potential PET-OMat, first guess at the structure, which DFT may not use (7 atoms): 8 s on 4 vCPUs (Intel Xeon).", "The learned potential PET-OMat, screening and relaxations of candidate slabs, 3 runs (at most 112 atoms): from 53 s (1 face) to 2.6 min (12 faces) on 16 vCPUs (AMD EPYC), summing to 4.4 min.", "r²SCAN relaxation in a fixed cell, 2 runs (21 atoms, 49 k-points, cell with vacuum, 5 steps): 25 s to 2.0 min each on 4 vCPUs.", "r²SCAN relaxation in a fixed cell (42 atoms, 25 k-points, cell with vacuum, 5 steps): 88 s on 16 vCPUs (AMD EPYC).", "r²SCAN single point, 6 runs: from 9 s (7 atoms, 1,573 k-points) to 4.1 min (42 atoms, 64 k-points, cell with vacuum) on 4 vCPUs, summing to 7.4 min.", "r²SCAN relaxation in a fixed cell, 2 runs (cell with vacuum): 57 s (56 atoms, 21 k-points, 5 steps) and 61 s (28 atoms, 49 k-points, 6 steps) on 16 vCPUs (AMD EPYC).", "r²SCAN single point, 3 runs: from 47 s (14 atoms, 836 k-points) to 2.1 min (56 atoms, 44 k-points, cell with vacuum) on 16 vCPUs, summing to 3.9 min.", "r²SCAN single point (7 atoms, 2,299 k-points): 3.5 min on 4 vCPUs (Intel Xeon).", "Together these used 4.0 vCPU-hours.", "These runs were for 5 cuts of its faces together."]}}